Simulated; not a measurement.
{"formula": "V4O5F7", "space_group": "P1", "property": "magnetic ground state among collinear orders", "method": {"name": "r²SCAN+U (U = 1 eV on V)", "program": "dft", "known_error": "On oxides and halides with a U in our tests, it told rightly whether a magnet has a net moment or is an antiferromagnet in 158 of 184, missed measured ordered moments by 0.3 μB on average, and gave an order to 10 of 11 that really have none. Its competing phases and elements may have used any of our builds. Put on one zero, their energies agreed within 0.13 meV per atom in nine of ten, but about one magnetic run in fifty ended in another state."}, "notes": ["The moments are spins alone, and a site's is that within a sphere whose radius is about 0.4 of its atom's shortest bond.", "A label such as V1 counts that element's sites, in the structure's order.", "In our tests on five chlorides and bromides, the gap in r²SCAN with a U was up to 1.5 eV too narrow. We have tested no fluoride, whose gap may be several eV too narrow.", "A U can give moments to a compound with one d electron that really has none, as it does the metal SrVO₃, and VO₂, whose ions really pair."], "caution": "Some of these results are doubtful; see the notes after them.", "values": {"magnetic_order": "antiferromagnetic", "kind_of_order_is_decided_in_this_method": false, "net_moment_μB_per_formula_unit": 0.0, "site_moments_μB": {"V1": [0.73, -0.73], "V2": [0.09, -0.09], "V3": [0.78, -0.78], "V4": [0.74, -0.74], "O1": [0.06, -0.06], "O3": [0.15, -0.15], "O4": [0.15, -0.15], "O5": [0.13, -0.13]}, "list_of_orders": [{"order": "the ground state's order (spins opposed in none of the V1–V3 pairs at 3.54 Å, none of the V3–V4 pairs at 3.68 Å, all at 3.70 Å and none of the V1–V3 pairs at 3.83 Å)", "energy_meV_per_magnetic_atom": -1.1}, {"order": "spins opposed in none of the V1–V3 pairs at 3.54 Å, all of the V3–V4 pairs at 3.68 Å, all at 3.70 Å and none of the V1–V3 pairs at 3.83 Å", "energy_meV_per_magnetic_atom": -0.8}, {"order": "spins opposed in none of the V1–V3 pairs at 3.54 Å, none of the V3–V4 pairs at 3.68 Å, none at 3.70 Å and all of the V1–V3 pairs at 3.83 Å", "energy_meV_per_magnetic_atom": 0.0}, {"order": "parallel spins", "energy_meV_per_magnetic_atom": 0}, {"order": "spins opposed in all of the V1–V3 pairs at 3.54 Å, all of the V3–V4 pairs at 3.68 Å, all at 3.70 Å and all of the V1–V3 pairs at 3.83 Å", "energy_meV_per_magnetic_atom": 34}]}, "structure": {"cell": {"a": 5.134, "b": 5.271, "c": 7.345, "alpha": 90.39, "beta": 90.31, "gamma": 90.04}, "sites": [["V", "1a", 0, 0, 0], ["V", "1a", 0.0198, 0.0082, 0.4866], ["V", "1a", 0.4593, 0.4995, 0.9986], ["V", "1a", 0.523, 0.4978, 0.5003], ["O", "1a", 0.0595, 0.9887, 0.2635], ["O", "1a", 0.1913, 0.2535, 0.5463], ["O", "1a", 0.2652, 0.7418, 0.9648], ["O", "1a", 0.1945, 0.2419, 0.9655], ["O", "1a", 0.7685, 0.6791, 0.4662], ["F", "1a", 0.2681, 0.76, 0.5583], ["F", "1a", 0.3872, 0.4812, 0.2571], ["F", "1a", 0.5816, 0.4459, 0.7557], ["F", "1a", 0.6893, 0.1711, 0.4623], ["F", "1a", 0.7704, 0.6907, 0.0471], ["F", "1a", 0.6879, 0.1916, 0.0488], ["F", "1a", 0.8903, 0.958, 0.7491]], "relaxed_in": "r²SCAN+U (U = 1 eV on V)", "starting_structure": "a calculated one from the Materials Project"}, "ground_state": {"method": "r²SCAN+U", "program": "dft", "energy_above_hull_meV_per_atom": 13}, "notes_on_the_results": {"notes": ["By their coarse meshes of k-points, the list's energies can be several meV off.", "The crystal's relaxation moved far from the starting structure.", "Another structure of this formula, one from the Materials Project in space group P1 too but with its atoms arranged differently, lies 8 meV per atom below the crystal.", "The magnetic order is undecided, since the lowest states are too close to rank with confidence. One of them has a net moment of 1.0 μB per formula unit, and the values are for another. Spins are parallel out to 3.68 Å, and opposed in all of the V3–V4 pairs at 3.70 Å and in none of the V1–V3 pairs at 3.83 Å. The spins form (001) layers 3.7 Å apart, two up and two down. The pairs that O or F bridges at over 140° are V–O–V at 3.54 Å (162°), all parallel; V–F–V at 3.68 Å (147°) and 3.83 Å (150°), all parallel; and V–F–V at 3.70 Å (147°), all opposed.", "This is the lowest state found from 33 collinear starts. The list's distances and energies, per magnetic atom, are from rougher runs with fewer k-points, on the structure relaxed from parallel spins. With the full k-points, and relaxed only where that promised a gain, this state lies 1.1 meV per magnetic atom below parallel spins. Relaxing this order promised next to no gain, so its structure is the one to which the parallel start relaxed. The gap depends on the order: in r²SCAN+U and on the same k-points, another state, with a net moment of 1.0 μB per formula unit, has a gap that is 0.05 eV narrower. In the rougher runs, an opposed order at +0.4 meV per magnetic atom has a gap in r²SCAN+U that is 0.11 eV wider than parallel spins'. The list leaves out further states, from +0.1 up. The atoms that count as magnetic here are 3/4 of the V.", "The electrons with a U may settle in several states, and this is the lowest that a search found in this cell."]}}